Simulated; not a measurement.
{"formula": "FrAmCl3", "space_group": "I4/mcm", "property": "magnetic ground state among collinear orders", "method": {"name": "r²SCAN+rVV10", "program": "dft", "known_error": "On compounds of Ce, Yb and the actinides in our tests, it told rightly whether a magnet has a net moment or is an antiferromagnet in 29 of 41, and gave moments to 30 of 43 that have no magnetic order."}, "notes": ["The moments are spins alone, and a site's is that within a sphere whose radius is about 0.4 of its atom's shortest bond.", "The values with spin–orbit coupling rest on a further run, with no atom moved and the spins started along c. All the others leave it out.", "Nearly all the compounds of Am and Fr from which the hull is built are copies of like elements' compounds, so a missing competing phase is likelier than usual.", "A partly filled 5f shell has several states in r²SCAN, and a calculation can end in one that is up to 0.1 eV per atom above the lowest, with another gap and another ranking of the magnetic orders. In our tests against measurement, r²SCAN bound trivalent americium too weakly, by about 0.8 eV for each Am atom, and tetravalent by 0.4. So it can make americium divalent where it really isn't.", "The moments on americium are the spins alone, without the orbital moment. In trivalent americium, the usual kind, the orbital moment cancels the spin, so americium may really have no moment.", "r²SCAN puts the filled 5f levels of americium too high and the empty ones too low, so the real gap may be much wider than r²SCAN's, as it was by 1.5 to 2 eV in our tests of three dioxides.", "The ground state's two gaps alone don't show whether spin–orbit coupling has inverted the bands.", "With spin–orbit coupling a gap in r²SCAN+rVV10 is usually too narrow, unless the bands are inverted, so it needn't be nearer the real one than the gap without."], "caution": "Some of these results are doubtful; see the notes after them.", "values": {"magnetic_order": "ferromagnetic", "kind_of_order_is_decided_in_this_method": true, "net_moment_μB_per_formula_unit": 7.0, "magnetisation_T": 0.47, "site_moments_μB": {"Am": 6.5}, "with_spin_orbit": {"sizes_of_spin_moments_μB": {"Am": 6.33}, "net_spin_moment_μB_per_formula_unit": 6.86}, "without_it_on_the_same_k_points": {"sizes_of_spin_moments_μB": {"Am": 6.5}, "net_spin_moment_μB_per_formula_unit": 7.0}, "list_of_orders": [{"order": "parallel spins", "energy_meV_per_magnetic_atom": 0}, {"order": "spins opposed in none of the Am–Am pairs at 5.53 Å and all at 5.67 Å", "energy_meV_per_magnetic_atom": 4.7}, {"order": "spins opposed in half of the Am–Am pairs at 5.53 Å and none at 5.67 Å", "energy_meV_per_magnetic_atom": 4.8}, {"order": "spins opposed in 1/4 of the Am–Am pairs at 5.53 Å and half at 5.67 Å", "energy_meV_per_magnetic_atom": 4.8}, {"order": "spins opposed in all of the Am–Am pairs at 5.53 Å and all at 5.67 Å", "energy_meV_per_magnetic_atom": 13.8}]}, "structure": {"cell": {"a": 7.824, "c": 11.344}, "sites": [["Fr", "4b", 0, 0.5, 0.25], ["Am", "4c", 0, 0, 0], ["Cl", "4a", 0, 0, 0.25], ["Cl", "8h", 0.2017, 0.7017, 0]], "relaxed_in": "r²SCAN+rVV10", "starting_structure": "a guess, made by putting other elements into another crystal's structure, with its cell estimated from like compounds, by learned potentials and a fit to DFT's volumes"}, "ground_state": {"method": "r²SCAN+rVV10", "program": "dft", "energy_above_hull_meV_per_atom": 13}, "notes_on_the_results": {"notes": ["By their coarse meshes of k-points, the list's energies can be several meV off.", "The pairs that Cl bridges at over 140° are Am–Cl–Am at 5.53 Å (158°) and 5.67 Å (180°).", "This is the lowest state found from eight collinear starts. The list's distances and energies, per Am, are from rougher runs with fewer k-points, on the structure relaxed from parallel spins. With the full k-points, and relaxed only where that promised a gain, the best other state lies 4.7 meV per Am higher. The list leaves out further states, from +7.3 up."]}}